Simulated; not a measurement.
{"formula": "CsGdMo2O8", "space_group": "P2/c", "property": "altermagnetism and spin splitting", "method": {"name": "r²SCAN", "program": "dft", "known_error": "Its classing of a given order agreed with a second analysis for all 137 antiferromagnets in our tests, so it is as sure as the calculated order and structure."}, "notes": ["These values belong to the calculated collinear order, which may well not be the real one, and another order would have others.", "In the calculated order, spins are opposed in all of the Gd–Gd pairs at 4.05 Å and in none at 5.07 Å. The real crystal's pattern can be another.", "The remaining notes are on the crystal's structure and ground state.", "In a wide-gap oxide of Ti, V, Nb, Ta, Mo or W, the gap in r²SCAN is typically 0 to 15% below the measured edge of absorption, by our tests.", "r²SCAN can choose the wrong magnetic order, or give one to a crystal that really has none."], "caution": "The crystal's structure or ground state is in some doubt; see the notes after the results.", "values": {"is_altermagnet": false, "largest_spin_moment_within_a_sphere_μB": 6.87}, "structure": {"cell": {"a": 9.663, "b": 5.067, "c": 8.094, "beta": 92.84}, "sites": [["Cs", "2e", 0, 0.0563, 0.25], ["Gd", "2f", 0.5, 0.9986, 0.25], ["Mo", "4g", 0.3044, 0.4792, 0.4881], ["O", "4g", 0.1409, 0.3851, 0.9762], ["O", "4g", 0.3134, 0.2656, 0.6625], ["O", "4g", 0.3138, 0.2624, 0.3162], ["O", "4g", 0.4324, 0.2528, 0.9961]], "relaxed_in": "r²SCAN", "starting_structure": "a calculated one from the Materials Project"}, "ground_state": {"method": "r²SCAN", "program": "dft", "energy_above_hull_meV_per_atom": 0, "magnetic_order": "antiferromagnetic", "kind_of_order_is_decided_in_this_method": false}, "notes_on_the_results": {"notes": ["It isn't an altermagnet, since an inversion takes one spin's atoms to the other's, which makes the two spins' bands the same at every k-point. None of the orders that were searched is one.", "The remaining notes are on the crystal's structure and ground state.", "Learned potentials relaxed some other structures of this formula and put them higher, and DFT didn't calculate them, so one may still be lower.", "The magnetic order is undecided, since the lowest states are too close to rank with confidence."]}}